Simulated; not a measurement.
{"formula": "Pd5ZnSe", "space_group": "P4/mmm", "property": "pair of antisites", "of": {"defect": "Pd and Zn on each other's sites", "charge": 0}, "method": {"name": "r²SCAN supercell, relaxed in a fixed cell", "program": "dft", "known_error": "It wasn't checked against measurement; in our tests larger cells changed it by up to 0.52 eV, and may change it by more where the two atoms aren't neighbours or leave their sites."}, "notes": ["Two nearby atoms of unlike elements, from among Pd and Zn, were exchanged in a supercell of 56 atoms that repeats every 10.6 Å, and all atoms were relaxed in the fixed cell.", "An element's sites are numbered in the order in which the structure lists them."], "values": {"energy_to_exchange_two_nearby_atoms_eV": 1.43}, "structure": {"cell": {"a": 3.955, "c": 6.997}, "sites": [["Pd", "1a", 0, 0, 0], ["Pd", "4i", 0, 0.5, 0.2708], ["Zn", "1c", 0.5, 0.5, 0], ["Se", "1b", 0, 0, 0.5]], "relaxed_in": "r²SCAN", "starting_structure": "a calculated one from the Materials Project"}, "ground_state": {"method": "r²SCAN", "program": "dft", "energy_above_hull_meV_per_atom": 0, "magnetic_order": "none"}, "notes_on_the_results": {"notes": ["The cheapest pair is Pd1–Zn (2.80 Å), whose exchange takes 1.43 eV.", "The mean distance to the atoms that were nearest to each site goes from 2.76 to 2.74 Å with Zn on Pd1's site (9 Pd and 3 Zn, which end at 2.58 to 3.16 Å) and from 2.76 to 2.77 Å with Pd on Zn's site (1 Zn and 11 Pd, which end at 2.58 to 2.81 Å). Those atoms are each site's nearest before the swap, and needn't be so afterwards. The distances that shorten by 0.4 Å or more, to under 3.6 Å, are 2 Pd–Pd from 3.79 to 3.26 Å.", "A learned potential (PET-OMat) gave DFT its first guesses, and found no other low minimum by pushing the atoms around this pair, leaving aside any in which it goes back. Also relaxed: Pd2–Zn (2.74 Å), 0.09 eV higher."]}, "run_times": {"this_property": ["The learned potential PET-OMat, relaxations of a supercell with an antisite pair (56 atoms, 2 defect positions): 26 s on 16 vCPUs (Intel Xeon).", "r²SCAN relaxation in a fixed cell, 3 runs (56 atoms, 16 k-points, 4 steps): 32 to 53 s each on 16 vCPUs (AMD EPYC), summing to 2.1 min.", "r²SCAN single point, 6 runs (56 atoms): from 50 s (16 k-points, spin-polarised) to 3.5 min (192 k-points) on 16 vCPUs, summing to 9.5 min.", "r²SCAN single point, 2 runs (7 atoms): 8 s (128 k-points) and 22 s (1,536 k-points) on 4 vCPUs.", "Together these used 3.2 vCPU-hours.", "Its runs, timed or not, include those on the perfect crystal."]}}